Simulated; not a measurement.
{"formula": "Sr2ZnSn2OS6", "space_group": "P-42_1m", "property": "relaxed structure and ground state", "method": {"name": "r²SCANh", "program": "dft", "in_general": "The crystal is relaxed with density functional theory in a plane-wave PAW code, using r²SCANh, a hybrid of r²SCAN with a tenth of exact exchange, with spin. DFT starts from a learned potential's guess (PET-MAD or PET-OMat) where that lies near the starting structure, and from the starting structure too where the guess goes far. A few collinear magnetic orders are tried wherever a moment survives, and the relaxation keeps the starting symmetry unless such an order lowers it. All this is at 0 K, for perfectly ordered crystals, without zero-point energy, spin–orbit coupling, a Hubbard U or long-range dispersion forces. Here r²SCAN relaxes each crystal first and searches its magnetic orders. r²SCANh then relaxes it again on a coarser k-mesh, and its energy is corrected to the usual mesh by the change that r²SCAN shows between the two. That leaves an error of about 2 meV per atom in an insulator, and up to 20 in a metal. Where both functionals give a crystal no moments and a gap of over 0.15 eV, and r²SCAN shows that the coarser mesh displaces its structure, that is corrected in the same way."}, "values": {"volume_Å3_per_atom": 24.89, "density_g_per_cm3": 3.82, "formation_energy_eV_per_atom": -1.434, "band_gap_eV": 3.18, "least_direct_gap_eV": 3.22, "magnetic_order": "none"}, "structure": {"cell": {"a": 9.688, "c": 6.365}, "sites": [["Sr", "4e", 0.1569, 0.6569, 0.4912], ["Zn", "2a", 0, 0, 0], ["Sn", "4e", 0.3671, 0.8671, 0.9308], ["O", "2c", 0, 0.5, 0.2081], ["S", "4e", 0.3662, 0.8662, 0.2966], ["S", "8f", 0.0627, 0.1642, 0.2487]], "relaxed_in": "r²SCANh", "starting_structure": "a measured one from the Crystallography Open Database", "before_relaxation": {"space_group": "P-42_1m", "cell": {"a": 9.664, "c": 6.33}, "sites": [["Sr", "4e", 0.1571, 0.6571, 0.4916], ["Zn", "2a", 0, 0, 0], ["Sn", "4e", 0.3664, 0.8664, 0.9294], ["O", "2c", 0, 0.5, 0.2106], ["S", "4e", 0.366, 0.866, 0.296], ["S", "8f", 0.0637, 0.1642, 0.2521]]}}, "measured": ["The calculation began from the structure of COD 1566786 (Cheng et al., Chemical Science, 2022, doi:10.1039/D2SC00099G)."], "notes_on_the_results": {"notes": ["Relaxed Sr₂ZnSn₂OS₆: space group P-42_1m, 24 atoms in the primitive cell, 24.89 Å³ per atom, 3.82 g/cm³", "Neighbours: Sr has 1 O at 2.80 Å and 7 S at 3.12 to 3.18 Å. Zn has 4 S at 2.32 Å [ZnS₄ tetrahedron, angles 94 to 118°]. Sn has 1 O at 2.02 Å and 3 S (1 at 2.33 and 2 at 2.37 Å) [SnOS₃ tetrahedron, angles 98 to 119°]. O has 2 Sn at 2.02 Å (128° apart) and 2 Sr at 2.80 Å. S1 has 1 Sn at 2.33 Å and 3 Sr (1 at 3.12 and 2 at 3.13 Å). S2 has 1 Zn at 2.32 Å, 1 Sn at 2.37 Å (Zn–S–Sn 108°) and 2 Sr at 3.15 and 3.18 Å. The shortest Sn–Sn distance is 3.64 Å, Zn–Sn 3.81 Å and Sr–Sn 3.89 Å.", "Formation energy: −1.434 eV per atom, from fcc Sr (space group Fm-3m, ferromagnetic in the lowest state that our search found in r²SCANh, unlike the real metal; the moments lower it by about 15 meV per atom), hcp Zn (space group P6_3/mmc), grey Sn (space group Fd-3m), O₂ molecules and orthorhombic S₈ (space group Fddd).", "Magnetism: no moments.", "r²SCAN had relaxed the crystal to 24.97 Å³ per atom.", "Band gap (r²SCANh): 3.18 eV, indirect, from M to Γ. The least direct gap is 3.22 eV, at Γ. On this structure r²SCAN's gap is 2.54 eV, and its least direct gap is 2.58 eV."]}, "run_times": {"this_calculation": ["The learned potential PET-MAD, first guess at the structure, which DFT may not use (24 atoms): 14 s on 4 vCPUs (AMD EPYC).", "r²SCAN single point, 4 runs (24 atoms): from 10 s (8 k-points) to 39 s (72 k-points) on 4 vCPUs (AMD EPYC), summing to 1.8 min.", "r²SCAN relaxation (24 atoms, 16 k-points, 5 steps): 39 s on 4 vCPUs (Intel Xeon).", "r²SCANh relaxation (24 atoms, 8 k-points, 4 steps): 46 s on 16 vCPUs (AMD EPYC).", "r²SCAN single point with band energies (24 atoms, 16 k-points, bands at 37 k-points): 16 s on 16 vCPUs (AMD EPYC).", "r²SCAN single point with band energies (24 atoms, 16 k-points, bands at 13 k-points): 29 s on 4 vCPUs (AMD EPYC).", "r²SCANh single point (24 atoms, 16 k-points): 36 s on 16 vCPUs (Intel Xeon).", "Together these used 39 vCPU-minutes."]}}